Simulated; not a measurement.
{"formula": "C4H8N2O6U", "space_group": "C2/c", "property": "dielectric response", "method": {"name": "r²SCAN perturbation theory for the field, and r²SCAN+rVV10 finite displacements for the vibrations, at 0 K", "program": "dft", "known_error": "In our tests against measurements, in r²SCAN, electronic permittivities under 5, in transition metals' compounds, were typically 10% off (4 crystals), and static ones under 20 were 4% off (85, mostly measured at room temperature), but no tested crystal was molecular or hydrogen-bonded or had Pa or a heavier actinide."}, "notes": ["Harmonic stretches of bonds to H lie several per cent above the real ones.", "Any group that turns in the real crystal, and would add to the static permittivity, is held here in one orientation.", "The indices and the reflectance, at normal incidence, hold well below the gap and above the vibrations, and the polarisability is by Clausius and Mossotti's relation. A single permittivity is a mean over directions, and the single index and the reflectance follow from the mean electronic permittivity. The principal indices are listed lowest first, and the birefringence is their spread.", "Tensors have x along a and y in the plane of a and b, and a Born tensor is that of the atom at its site's listed position, with a row for each direction of the field. An element's sites are numbered in the structure's order.", "The listed frequencies are harmonic, at Γ and transverse, with each degenerate set given once. Stability away from Γ wasn't calculated.", "The values leave out spin–orbit coupling.", "The remaining notes are on the crystal's structure and ground state.", "The gap in r²SCAN+rVV10 is typically 20 to 30% too narrow, by our tests.", "With spin–orbit coupling a gap in r²SCAN+rVV10 is usually too narrow, so it needn't be nearer the real one than the gap without."], "values": {"static_permittivity": 5.95, "electronic_permittivity": 3.16, "ionic_permittivity": 2.79, "refractive_index": 1.78, "principal_refractive_indices": [1.59, 1.795, 1.934], "birefringence": 0.344, "reflectance_below_the_gap": 0.079, "electronic_polarisability_Å3_per_formula_unit": 20.4, "static_permittivity_tensor": [[5.13, 0, -1.51], [0, 4.22, 0], [-1.51, 0, 8.51]], "electronic_permittivity_tensor": [[3.49, 0, -0.26], [0, 2.53, 0], [-0.26, 0, 3.47]], "born_charges_e": [{"site": "N", "mean": -0.47, "tensor": [[0.3, 0.18, 0.5], [-0.06, -0.41, -0.21], [0.13, -0.39, -1.29]]}, {"site": "H1", "mean": 0.09, "tensor": [[0.08, 0, -0.03], [-0.04, 0.19, 0.04], [0.02, 0.04, 0.01]]}, {"site": "H2", "mean": 0.11, "tensor": [[0.05, 0.01, -0.02], [0.01, 0.11, 0.06], [0.01, 0.06, 0.15]]}, {"site": "H3", "mean": 0.13, "tensor": [[0.11, 0.1, -0.11], [0.12, 0.2, 0], [-0.03, 0.04, 0.09]]}, {"site": "H4", "mean": 0.54, "tensor": [[0.21, 0.12, -0.24], [0.08, 0.51, 0.04], [-0.18, 0.07, 0.9]]}, {"site": "U", "mean": 5.08, "tensor": [[4.58, 0.53, -0.23], [0.61, 4.71, 0.06], [-0.04, -0.16, 5.94]]}, {"site": "C1", "mean": -0.23, "tensor": [[-0.48, 0.09, 0.17], [0.07, -0.08, -0.03], [-0.05, 0.06, -0.13]]}, {"site": "C2", "mean": 1.34, "tensor": [[1.26, 0.13, -0.37], [-0.08, 0.63, -0.74], [0.17, -1.12, 2.13]]}, {"site": "O1", "mean": -1.34, "tensor": [[-0.89, -0.61, 0.06], [-0.51, -2.28, -0.01], [0.07, 0.04, -0.86]]}, {"site": "O2", "mean": -1.28, "tensor": [[-1.55, -0.14, 0.17], [0.2, -0.38, -0.08], [0.77, -0.1, -1.92]]}, {"site": "O3", "mean": -1.43, "tensor": [[-1.38, -0.39, 0], [0.08, -0.85, 0.38], [-0.89, 0.48, -2.05]]}], "infrared_active_frequencies_cm-1": [71, 78, 104, 115, 120, 122, 139, 141, 166, 181, 189, 193, 204, 206, 226, 227, 239, 245, 268, 277, 295, 324, 334, 411, 430, 485, 491, 589, 591, 684, 687, 695, 734, 904, 909, 995, 1008, 1020, 1020, 1047, 1049, 1133, 1136, 1285, 1330, 1397, 1404, 1450, 1451, 1458, 1461, 1488, 1543, 1618, 1633, 3023, 3026, 3098, 3099, 3138, 3138, 3407, 3420], "permittivity_that_each_adds": [0.09, 0.05, 0.32, 0.04, 0.01, 0.21, 0.1, 0.1, 0.01, 0.24, 0.11, 0.09, 0.21, 0.03, 0.03, 0.0, 0.01, 0.23, 0.31, 0.0, 0.01, 0.0, 0.01, 0.1, 0.0, 0.05, 0.0, 0.02, 0.02, 0.05, 0.02, 0.07, 0.02, 0.01, 0.08, 0.0, 0.0, 0.0, 0.02, 0.0, 0.0, 0.03, 0.0, 0.01, 0.0, 0.0, 0.0, 0.0, 0.0, 0.0, 0.01, 0.0, 0.01, 0.02, 0.0, 0.0, 0.0, 0.0, 0.0, 0.0, 0.0, 0.01, 0.0], "other_optical_frequencies_cm-1": [80, 85, 97, 114, 123, 132, 143, 161, 184, 188, 195, 209, 212, 220, 238, 250, 270, 281, 336, 337, 420, 426, 508, 517, 579, 600, 674, 693, 698, 705, 831, 839, 998, 1008, 1021, 1024, 1046, 1049, 1132, 1139, 1295, 1316, 1397, 1406, 1446, 1453, 1460, 1467, 1493, 1532, 1610, 1649, 3024, 3025, 3098, 3100, 3137, 3138, 3412, 3431], "highest_polar_longitudinal_frequency_cm-1": 3422}, "structure": {"cell": {"a": 12.779, "b": 7.357, "c": 8.92, "beta": 103.95}, "sites": [["N", "8f", 0.2018, 0.0314, 0.3039], ["H", "8f", 0.0961, 0.5447, 0.1735], ["H", "8f", 0.1006, 0.3555, 0.2988], ["H", "8f", 0.1225, 0.4225, 0.8762], ["H", "8f", 0.241, 0.0939, 0.4037], ["U", "4a", 0, 0, 0], ["C", "8f", 0.1362, 0.4875, 0.2852], ["C", "8f", 0.2461, 0.0336, 0.6975], ["O", "8f", 0.0384, 0.2332, 1.0065], ["O", "8f", 0.0935, 0.0208, 0.2826], ["O", "8f", 0.1849, 0.1098, 0.5799]], "relaxed_in": "r²SCAN+rVV10", "starting_structure": "a measured one from the Crystallography Open Database"}, "ground_state": {"method": "r²SCAN+rVV10", "program": "dft", "energy_above_hull_meV_per_atom": 283, "magnetic_order": "none"}, "notes_on_the_results": {"notes": ["Of the 2.79 that the ions add to the mean permittivity, 0.32 comes from the vibration at 104 cm⁻¹ (kinetic energy 55% O, 24% N and 11% C), 0.31 from that at 268 cm⁻¹ (62% O and 25% U) and 0.24 from that at 181 cm⁻¹ (39% H, 29% C and 21% O). The polar vibrations' mean frequency, weighted by what each adds and taken over inverse squares, is 168 cm⁻¹. That leaves out those under 78 cm⁻¹, which together add only 0.09.", "The lowest optical vibration's kinetic energy is 62% U, 22% O and 13% C, and the highest one's 92% H.", "The structure's symmetry forbids piezoelectricity."]}, "run_times": {"this_property": ["r²SCAN+rVV10 finite-difference Γ-point phonons with their ground state (42 atoms, 45 k-points): 1.9 h on 16 vCPUs (Intel Xeon).", "r²SCAN DFPT permittivity and Born charges with their ground state (42 atoms, 45 k-points, 96-point k-mesh for the field's response in a reduced basis): 12 min on 16 vCPUs (Intel Xeon).", "Together these used 34 vCPU-hours."]}}